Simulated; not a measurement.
{"conductor": "CoSi2 (fluorite)", "space_group": "Fm-3m (225)", "shape": "a free-standing (100) film with both faces ending in Si", "atoms_in_the_bare_cut's_repeat": "Co2Si6", "nominal_thickness_nm_at_r²SCAN's_lattice": 0.71, "series": ["The (100) films of CoSi2 (fluorite) with both faces ending in Si", "Conductors' bare films of about 0.7 nm in thickness"], "about": "The ballistic conductance counts the channels that are open along the current, with the atoms at rest. It's the most that this perfect periodic structure could pass, with ideal contacts, and isn't a resistivity: a real line conducts far less once it's longer than a mean free path, and roughness can scatter its surface's states most.", "method": "Plane-wave PAW DFT in VASP, in r²SCAN, PBEsol and RPBE, at 450 eV, with the datasets Si and Co, about 15 Å of vacuum and no dipole correction. The structure is r²SCAN's, and in PBEsol and RPBE it's scaled evenly to that method's own bulk volume, without being relaxed again. The self-consistent run, which gives the work function, has a Gaussian smearing of 0.06 eV, and k-points that span 60 Å or more. In its fixed potential we took the bands and their slopes at 216 k-points in r²SCAN, on a mesh that is 2 times as fine near the Fermi level. Our own script then continued each level linearly across its cell of that mesh, found the chemical potential at 300 K, and averaged the number of open channels over the electrons' energies. The bulk's values are calculated likewise, along the same direction. The nominal thickness is that of a layer that holds the conductor's atoms at the bulk's mean volume for an atom. The excess energy is at 0 K, over as much of the bulk crystal as its atoms make, with the rest as diamond Si. That is a lower bound, as the conductor may form a richer compound before it can stand beside that element. 1 fΩ m² is 10⁻¹⁵ Ω m², and one quantum is 77.5 µS.", "structure_found_by": "It's a flat cut through the crystal. It keeps r²SCAN's bulk lattice along its plane, in the shortest repeat. PBEsol relaxed all its atoms, both as cut and from a shaken start with no symmetry. The shaken one ended no lower, to within 5 meV, so r²SCAN then relaxed the other. Longer repeats and other packings weren't searched, so it needn't be the lowest form, and a real film might reconstruct or break up. r²SCAN's relaxation has 0.1 eV of smearing, and k-points that span 40 Å or more. With those it also tried a start with parallel moments and one with mixed signs. No moment of 0.1 μB stayed that lowers the cell by 3 meV, so the final runs start with no spin.", "tests": "Our sums gave free electrons' exact conductance within 1% in one, two and three dimensions, but they can miscount at a node or a small gap, usually upwards, unless the mesh there is very fine. Several metals' bulk conductances are within about 1% of those that a second code, our DFT code, gave by another method, and CoSi's and CuAl2's within 3%. A finer mesh moved most tested bulks' by at most about 1%. In seven films, of Cu, Ru, Mo, NiAl, MoP, CoSi and NbAs, a cutoff of 600 eV, 5 Å more vacuum, denser k-points or a finer mesh for the bands moved r²SCAN's conductance by at most 1.1%, its excess energy by 0.4% and its work function by 0.03 eV (0.7%). ", "lab_check": "The conductance hasn't been checked against measurements. The work functions missed our check, on 24 clean faces of ten elements, in films of 1.5 nm or more, against Derry, Kern and Worth's recommended values (as arXiv:1902.07811 quotes them). On average r²SCAN's were 0.28 eV (5.9%) off, PBEsol's 0.20 eV (4.2%) and RPBE's 0.41 eV (8.7%), mostly too low, where our mark was 5%. Their changes between faces were 38 to 43% off, against a mark of 35%, though about 89% had the right sign.", "results": {"r²SCAN": {"ballistic_conductance_along": {"[011]": {"in_quanta_of_2e2_over_h_per_nm_of_width": 7.17, "per_area_of_the_cross_section_per_fOhm_m2": 0.784, "the_bulk's_per_fOhm_m2": 0.799, "over_the_bulk's": 0.982, "quanta_with_the_chemical_potential_shifted_by_eV": {"-0.2": 7.11, "-0.1": 6.78, "+0.1": 7.26, "+0.2": 6.99}, "conductivity_over_the_bulk's_if_all_states_had_one_lifetime": 0.876}, "[001]": {"in_quanta_of_2e2_over_h_per_nm_of_width": 8.04, "per_area_of_the_cross_section_per_fOhm_m2": 0.879, "the_bulk's_per_fOhm_m2": 0.793, "over_the_bulk's": 1.11, "quanta_with_the_chemical_potential_shifted_by_eV": {"-0.2": 8.05, "-0.1": 7.72, "+0.1": 8.1, "+0.2": 7.77}, "conductivity_over_the_bulk's_if_all_states_had_one_lifetime": 0.876}}, "density_of_states_at_the_chemical_potential_per_eV_and_atom_of_the_conductor": 0.369, "the_bulk's_density_of_states": 0.32, "work_function_eV": 4.9, "excess_energy_eV_per_atom": 0.436, "excess_energy_per_nominal_surface_J_m2": 1.98}, "PBEsol": {"lengths_scaled_by": 0.9999, "ballistic_conductance_along": {"[011]": {"in_quanta_of_2e2_over_h_per_nm_of_width": 6.78, "per_area_of_the_cross_section_per_fOhm_m2": 0.742, "the_bulk's_per_fOhm_m2": 0.804, "over_the_bulk's": 0.922, "quanta_with_the_chemical_potential_shifted_by_eV": {"-0.2": 8.07, "-0.1": 7.37, "+0.1": 6.46, "+0.2": 6.8}, "conductivity_over_the_bulk's_if_all_states_had_one_lifetime": 0.778}, "[001]": {"in_quanta_of_2e2_over_h_per_nm_of_width": 7.47, "per_area_of_the_cross_section_per_fOhm_m2": 0.817, "the_bulk's_per_fOhm_m2": 0.806, "over_the_bulk's": 1.01, "quanta_with_the_chemical_potential_shifted_by_eV": {"-0.2": 8.92, "-0.1": 8.13, "+0.1": 7.19, "+0.2": 7.54}, "conductivity_over_the_bulk's_if_all_states_had_one_lifetime": 0.778}}, "density_of_states_at_the_chemical_potential_per_eV_and_atom_of_the_conductor": 0.462, "the_bulk's_density_of_states": 0.337, "work_function_eV": 4.89, "excess_energy_eV_per_atom": 0.395, "excess_energy_per_nominal_surface_J_m2": 1.79}, "RPBE": {"lengths_scaled_by": 1.0134, "ballistic_conductance_along": {"[011]": {"in_quanta_of_2e2_over_h_per_nm_of_width": 6.18, "per_area_of_the_cross_section_per_fOhm_m2": 0.667, "the_bulk's_per_fOhm_m2": 0.783, "over_the_bulk's": 0.852, "quanta_with_the_chemical_potential_shifted_by_eV": {"-0.2": 9.09, "-0.1": 7.35, "+0.1": 6.28, "+0.2": 6.74}, "conductivity_over_the_bulk's_if_all_states_had_one_lifetime": 0.763}, "[001]": {"in_quanta_of_2e2_over_h_per_nm_of_width": 6.88, "per_area_of_the_cross_section_per_fOhm_m2": 0.743, "the_bulk's_per_fOhm_m2": 0.787, "over_the_bulk's": 0.944, "quanta_with_the_chemical_potential_shifted_by_eV": {"-0.2": 9.75, "-0.1": 7.97, "+0.1": 6.99, "+0.2": 7.46}, "conductivity_over_the_bulk's_if_all_states_had_one_lifetime": 0.763}}, "density_of_states_at_the_chemical_potential_per_eV_and_atom_of_the_conductor": 0.372, "the_bulk's_density_of_states": 0.354, "work_function_eV": 4.79, "excess_energy_eV_per_atom": 0.364, "excess_energy_per_nominal_surface_J_m2": 1.61}}, "agreement_on_the_conductance_per_area": {"[011]": {"range_across_methods_as_percent_of_their_mean": 16, "it_is": "within 3% of the bulk's in at least one method"}, "[001]": {"range_across_methods_as_percent_of_their_mean": 17, "it_is": "above the bulk's in some methods, and below it in others"}}, "inside_the_film": {"about": "In r²SCAN. The shares of the conductance along [011] weigh each state by its projections on the atoms' spheres, which favour d orbitals.", "layers": 5, "spacings_of_the_top_layers_in_the_bulk_and_here_A": [[1.328, 1.319], [1.328, 1.314], [1.328, 1.314]], "percent_of_the_conductance_by_layer_from_the_top": [["Si2", 17.3], ["Co", 29.9], ["Si2", 5.6], ["Co", 29.9], ["Si2", 17.3]]}, "structure_in_r²SCAN": {"repeat_A": [[3.757, 0.0, 0.0], [0.0, 3.757, 0.0]], "currents'_directions": {"[011]": [1.0, 0.0, 0.0], "[001]": [0.707, 0.707, 0.0]}, "atoms_A": [["Si", 3.757, 1.878, 7.516], ["Si", 1.878, 0.0, 7.516], ["Co", 1.878, 1.878, 8.836], ["Si", 1.878, 0.0, 10.15], ["Si", 3.757, 1.878, 10.15], ["Co", 3.757, 0.0, 11.464], ["Si", 3.757, 1.878, 12.784], ["Si", 1.878, 0.0, 12.784]]}, "run_times": ["r²SCAN relaxation of a bulk crystal, in VASP, 4 runs (2 to 3 atoms): 14 to 49 s each on 16 vCPUs (AMD EPYC, Intel Xeon).", "r²SCAN bands of a bulk crystal, in VASP (3 atoms): 301 s on 32 vCPUs (AMD EPYC).", "PBEsol relaxation of a bulk crystal, in VASP, 4 runs (2 to 3 atoms): 5 to 26 s each on 16 vCPUs (AMD EPYC, Intel Xeon).", "PBEsol bands of a bulk crystal, in VASP (3 atoms): 138 s on 32 vCPUs (AMD EPYC).", "RPBE relaxation of a bulk crystal, in VASP, 4 runs (2 to 3 atoms): 9 to 20 s each on 16 vCPUs (AMD EPYC, Intel Xeon).", "RPBE bands of a bulk crystal, in VASP (3 atoms): 169 s on 32 vCPUs (AMD EPYC).", "PBEsol relaxation of a film, in VASP, 2 runs (8 atoms): 34 to 174 s each on 16 vCPUs (AMD EPYC).", "r²SCAN relaxation of a film, in VASP (8 atoms): 203 s on 16 vCPUs (AMD EPYC).", "r²SCAN single point of a film, in VASP, 2 runs (8 atoms): 140 to 165 s each on 16 vCPUs (AMD EPYC, Intel Xeon).", "r²SCAN bands of a film, in VASP (8 atoms): 647 s on 16 vCPUs (AMD EPYC).", "r²SCAN single point of a bulk crystal, in VASP, 2 runs (2 to 3 atoms): 27 to 85 s each on 16 vCPUs (AMD EPYC).", "PBEsol bands of a film, in VASP (8 atoms): 409 s on 16 vCPUs (AMD EPYC).", "PBEsol single point of a bulk crystal, in VASP, 2 runs (2 to 3 atoms): 9 to 26 s each on 16 vCPUs (AMD EPYC, Intel Xeon).", "RPBE bands of a film, in VASP (8 atoms): 422 s on 16 vCPUs (AMD EPYC).", "RPBE single point of a bulk crystal, in VASP, 2 runs (2 to 3 atoms): 9 to 27 s each on 16 vCPUs (AMD EPYC)."]}